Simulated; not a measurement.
{"series": "dissociative adsorption, as the crystal changes (reaction: GeH₄(g) → GeH₃* + H*; face: (001)-2×1; cover of the other sites: none; strain: that of growth on Si; at the two atoms of one dimer (bare Si and bare Si))", "what_changes": "the crystal", "about": "These values are gathered from the members' own records, and the series may have further members that aren't given here. A pair of members is compared in the methods that have both. The methods disagree on it if two put it in opposite orders, each by more than any stated margin, and it's otherwise too close to tell if one is within that margin. Signs are counted likewise. A percentage is null where the mean size is within the margin. Agreement between methods doesn't show that they're right.", "quantities": [{"quantity": "the barrier from the lowest earlier minimum on the surface to the saddle, in eV", "methods_and_checks": ["Plane-wave PAW DFT on slabs in the DFT code, with no zero-point terms. A learned potential proposed the structures, r²SCAN+rVV10 converged them, and any other method is a single point on those. This sort of step missed our check against measurements. Against 3 measured activation energies of hydrides' and HCl's sticking on Si(001) and Ge(001), with zero-point terms added and the lowest of our mechanisms for each, r²SCAN+rVV10 was off by 0.33 eV on average (98% of their mean size), and too low in each. On the same structures the error was 0.26 eV (77%) in HSE06-D3(BJ), 0.21 eV (62%) in rev-vdW-DF2, 0.19 eV (57%) in RPBE. An apparent activation energy of sticking is only a rough measure of the saddle's energy from the gas. RPBE has no dispersion term, so can put a state that dispersion binds, as it does a large adsorbed molecule, far too high. The methods' agreement is therefore also counted without it."], "members": [{"member": "Si", "r²SCAN+rVV10": 0.32, "HSE06-D3(BJ)": 0.33, "rev-vdW-DF2": 0.34, "RPBE": 0.34}, {"member": "Si₀.₂₅Ge₀.₇₅", "note": "Only a part of the step has a saddle."}, {"member": "Si₀.₅Ge₀.₅", "r²SCAN+rVV10": 0.53, "HSE06-D3(BJ)": 0.59, "rev-vdW-DF2": 0.56, "RPBE": 0.36}, {"member": "Si₀.₇₅Ge₀.₂₅", "r²SCAN+rVV10": 0.35, "HSE06-D3(BJ)": 0.36, "rev-vdW-DF2": 0.39, "RPBE": 0.39}], "agreement": {"margin": 0.03, "all methods but RPBE": {"on_each_member's_sign": {"agree": 3, "disagree": 0}, "on_each_pair's_order": {"agree": 2, "disagree": 0, "too_close_to_tell": 1}}, "all methods": {"on_each_member's_sign": {"agree": 3, "disagree": 0}, "on_each_pair's_order": {"agree": 0, "disagree": 0, "too_close_to_tell": 3}}, "HSE06-D3(BJ) against r²SCAN+rVV10": {"on_each_member's_sign": {"agree": 3, "disagree": 0}, "on_each_pair's_order": {"agree": 2, "disagree": 0, "too_close_to_tell": 1}, "mean_difference": 0.0267, "mean_absolute_difference_as_percent_of_the_mean_size": 6.7, "mean_absolute_difference_in_changes_between_members_as_percent_of_their_mean_size": 23.8}, "rev-vdW-DF2 against r²SCAN+rVV10": {"on_each_member's_sign": {"agree": 3, "disagree": 0}, "on_each_pair's_order": {"agree": 2, "disagree": 0, "too_close_to_tell": 1}, "mean_difference": 0.03, "mean_absolute_difference_as_percent_of_the_mean_size": 7.5, "mean_absolute_difference_in_changes_between_members_as_percent_of_their_mean_size": 9.5}, "RPBE against r²SCAN+rVV10": {"on_each_member's_sign": {"agree": 3, "disagree": 0}, "on_each_pair's_order": {"agree": 0, "disagree": 0, "too_close_to_tell": 3}, "mean_difference": -0.0367, "mean_absolute_difference_as_percent_of_the_mean_size": 19.2, "mean_absolute_difference_in_changes_between_members_as_percent_of_their_mean_size": 100.0}}}, {"quantity": "the largest rise on the whole way from the reactants to the products, any desorption included, in eV", "methods_and_checks": ["Plane-wave PAW DFT on slabs in the DFT code, with no zero-point terms. A learned potential proposed the structures, r²SCAN+rVV10 converged them, and any other method is a single point on those. This sort of step missed our check against measurements. Against 3 measured activation energies of hydrides' and HCl's sticking on Si(001) and Ge(001), with zero-point terms added and the lowest of our mechanisms for each, r²SCAN+rVV10 was off by 0.33 eV on average (98% of their mean size), and too low in each. On the same structures the error was 0.26 eV (77%) in HSE06-D3(BJ), 0.21 eV (62%) in rev-vdW-DF2, 0.19 eV (57%) in RPBE. An apparent activation energy of sticking is only a rough measure of the saddle's energy from the gas. RPBE has no dispersion term, so can put a state that dispersion binds, as it does a large adsorbed molecule, far too high. The methods' agreement is therefore also counted without it."], "members": [{"member": "Si", "r²SCAN+rVV10": 0.32, "HSE06-D3(BJ)": 0.33, "rev-vdW-DF2": 0.34, "RPBE": 0.34}, {"member": "Si₀.₂₅Ge₀.₇₅", "note": "Only a part of the step has a saddle."}, {"member": "Si₀.₅Ge₀.₅", "r²SCAN+rVV10": 0.53, "HSE06-D3(BJ)": 0.59, "rev-vdW-DF2": 0.56, "RPBE": 0.46}, {"member": "Si₀.₇₅Ge₀.₂₅", "r²SCAN+rVV10": 0.35, "HSE06-D3(BJ)": 0.36, "rev-vdW-DF2": 0.39, "RPBE": 0.39}], "agreement": {"margin": 0.03, "all methods but RPBE": {"on_each_member's_sign": {"agree": 3, "disagree": 0}, "on_each_pair's_order": {"agree": 2, "disagree": 0, "too_close_to_tell": 1}}, "all methods": {"on_each_member's_sign": {"agree": 3, "disagree": 0}, "on_each_pair's_order": {"agree": 2, "disagree": 0, "too_close_to_tell": 1}}, "HSE06-D3(BJ) against r²SCAN+rVV10": {"on_each_member's_sign": {"agree": 3, "disagree": 0}, "on_each_pair's_order": {"agree": 2, "disagree": 0, "too_close_to_tell": 1}, "mean_difference": 0.0267, "mean_absolute_difference_as_percent_of_the_mean_size": 6.7, "mean_absolute_difference_in_changes_between_members_as_percent_of_their_mean_size": 23.8}, "rev-vdW-DF2 against r²SCAN+rVV10": {"on_each_member's_sign": {"agree": 3, "disagree": 0}, "on_each_pair's_order": {"agree": 2, "disagree": 0, "too_close_to_tell": 1}, "mean_difference": 0.03, "mean_absolute_difference_as_percent_of_the_mean_size": 7.5, "mean_absolute_difference_in_changes_between_members_as_percent_of_their_mean_size": 9.5}, "RPBE against r²SCAN+rVV10": {"on_each_member's_sign": {"agree": 3, "disagree": 0}, "on_each_pair's_order": {"agree": 2, "disagree": 0, "too_close_to_tell": 1}, "mean_difference": -0.00333, "mean_absolute_difference_as_percent_of_the_mean_size": 10.8, "mean_absolute_difference_in_changes_between_members_as_percent_of_their_mean_size": 52.4}}}, {"quantity": "the saddle's energy from the gas, in eV", "methods_and_checks": ["Plane-wave PAW DFT on slabs in the DFT code, with no zero-point terms. A learned potential proposed the structures, r²SCAN+rVV10 converged them, and any other method is a single point on those. This sort of step missed our check against measurements. Against 3 measured activation energies of hydrides' and HCl's sticking on Si(001) and Ge(001), with zero-point terms added and the lowest of our mechanisms for each, r²SCAN+rVV10 was off by 0.33 eV on average (98% of their mean size), and too low in each. On the same structures the error was 0.26 eV (77%) in HSE06-D3(BJ), 0.21 eV (62%) in rev-vdW-DF2, 0.19 eV (57%) in RPBE. An apparent activation energy of sticking is only a rough measure of the saddle's energy from the gas. RPBE has no dispersion term, so can put a state that dispersion binds, as it does a large adsorbed molecule, far too high. The methods' agreement is therefore also counted without it."], "members": [{"member": "Si", "r²SCAN+rVV10": -0.13, "HSE06-D3(BJ)": -0.21, "rev-vdW-DF2": -0.06, "RPBE": 0.3}, {"member": "Si₀.₂₅Ge₀.₇₅", "note": "Only a part of the step has a saddle."}, {"member": "Si₀.₅Ge₀.₅", "r²SCAN+rVV10": -0.03, "HSE06-D3(BJ)": -0.1, "rev-vdW-DF2": 0.09, "RPBE": 0.46}, {"member": "Si₀.₇₅Ge₀.₂₅", "r²SCAN+rVV10": -0.06, "HSE06-D3(BJ)": -0.14, "rev-vdW-DF2": 0.03, "RPBE": 0.4}], "agreement": {"margin": 0.03, "all methods but RPBE": {"on_each_member's_sign": {"agree": 1, "disagree": 1, "too_close_to_tell": 1}, "on_each_pair's_order": {"agree": 2, "disagree": 0, "too_close_to_tell": 1}}, "all methods": {"on_each_member's_sign": {"agree": 0, "disagree": 3}, "on_each_pair's_order": {"agree": 2, "disagree": 0, "too_close_to_tell": 1}}, "HSE06-D3(BJ) against r²SCAN+rVV10": {"on_each_member's_sign": {"agree": 2, "disagree": 0, "too_close_to_tell": 1}, "on_each_pair's_order": {"agree": 2, "disagree": 0, "too_close_to_tell": 1}, "mean_difference": -0.0767, "mean_absolute_difference_as_percent_of_the_mean_size": 104.5, "mean_absolute_difference_in_changes_between_members_as_percent_of_their_mean_size": 10.0}, "rev-vdW-DF2 against r²SCAN+rVV10": {"on_each_member's_sign": {"agree": 1, "disagree": 0, "too_close_to_tell": 2}, "on_each_pair's_order": {"agree": 2, "disagree": 0, "too_close_to_tell": 1}, "mean_difference": 0.0933, "mean_absolute_difference_as_percent_of_the_mean_size": 127.3, "mean_absolute_difference_in_changes_between_members_as_percent_of_their_mean_size": 50.0}, "RPBE against r²SCAN+rVV10": {"on_each_member's_sign": {"agree": 0, "disagree": 2, "too_close_to_tell": 1}, "on_each_pair's_order": {"agree": 2, "disagree": 0, "too_close_to_tell": 1}, "mean_difference": 0.46, "mean_absolute_difference_as_percent_of_the_mean_size": 627.3, "mean_absolute_difference_in_changes_between_members_as_percent_of_their_mean_size": 60.0}}}, {"quantity": "the adsorption energy, in eV", "methods_and_checks": ["Plane-wave PAW DFT on slabs in the DFT code, with no zero-point terms. A learned potential proposed the structures, r²SCAN+rVV10 converged them, and any other method is a single point on those. This sort of step missed our check against measurements. Against 3 measured activation energies of hydrides' and HCl's sticking on Si(001) and Ge(001), with zero-point terms added and the lowest of our mechanisms for each, r²SCAN+rVV10 was off by 0.33 eV on average (98% of their mean size), and too low in each. On the same structures the error was 0.26 eV (77%) in HSE06-D3(BJ), 0.21 eV (62%) in rev-vdW-DF2, 0.19 eV (57%) in RPBE. An apparent activation energy of sticking is only a rough measure of the saddle's energy from the gas. RPBE has no dispersion term, so can put a state that dispersion binds, as it does a large adsorbed molecule, far too high. The methods' agreement is therefore also counted without it."], "members": [{"member": "Si", "r²SCAN+rVV10": -0.45, "HSE06-D3(BJ)": -0.54, "rev-vdW-DF2": -0.4, "RPBE": -0.04}, {"member": "Si₀.₂₅Ge₀.₇₅", "note": "Its own record lists a doubt.", "r²SCAN+rVV10": -0.42, "HSE06-D3(BJ)": -0.53, "rev-vdW-DF2": -0.33, "RPBE": 0.18}, {"member": "Si₀.₅Ge₀.₅", "r²SCAN+rVV10": -0.56, "HSE06-D3(BJ)": -0.68, "rev-vdW-DF2": -0.47, "RPBE": 0.1}, {"member": "Si₀.₇₅Ge₀.₂₅", "r²SCAN+rVV10": -0.41, "HSE06-D3(BJ)": -0.5, "rev-vdW-DF2": -0.35, "RPBE": 0.01}], "agreement": {"margin": 0.03, "all methods but RPBE": {"on_each_member's_sign": {"agree": 4, "disagree": 0}, "on_each_pair's_order": {"agree": 4, "disagree": 0, "too_close_to_tell": 2}}, "all methods": {"on_each_member's_sign": {"agree": 1, "disagree": 2, "too_close_to_tell": 1}, "on_each_pair's_order": {"agree": 2, "disagree": 2, "too_close_to_tell": 2}}, "HSE06-D3(BJ) against r²SCAN+rVV10": {"on_each_member's_sign": {"agree": 4, "disagree": 0}, "on_each_pair's_order": {"agree": 4, "disagree": 0, "too_close_to_tell": 2}, "mean_difference": -0.103, "mean_absolute_difference_as_percent_of_the_mean_size": 22.3, "mean_absolute_difference_in_changes_between_members_as_percent_of_their_mean_size": 22.9}, "rev-vdW-DF2 against r²SCAN+rVV10": {"on_each_member's_sign": {"agree": 4, "disagree": 0}, "on_each_pair's_order": {"agree": 4, "disagree": 0, "too_close_to_tell": 2}, "mean_difference": 0.0725, "mean_absolute_difference_as_percent_of_the_mean_size": 15.8, "mean_absolute_difference_in_changes_between_members_as_percent_of_their_mean_size": 31.3}, "RPBE against r²SCAN+rVV10": {"on_each_member's_sign": {"agree": 1, "disagree": 2, "too_close_to_tell": 1}, "on_each_pair's_order": {"agree": 2, "disagree": 2, "too_close_to_tell": 2}, "mean_difference": 0.522, "mean_absolute_difference_as_percent_of_the_mean_size": 113.6, "mean_absolute_difference_in_changes_between_members_as_percent_of_their_mean_size": 193.7}}}, {"quantity": "the reaction energy, in eV", "methods_and_checks": ["Plane-wave PAW DFT on slabs in the DFT code, with no zero-point terms. A learned potential proposed the structures, r²SCAN+rVV10 converged them, and any other method is a single point on those. This sort of step missed our check against measurements. Against 3 measured activation energies of hydrides' and HCl's sticking on Si(001) and Ge(001), with zero-point terms added and the lowest of our mechanisms for each, r²SCAN+rVV10 was off by 0.33 eV on average (98% of their mean size), and too low in each. On the same structures the error was 0.26 eV (77%) in HSE06-D3(BJ), 0.21 eV (62%) in rev-vdW-DF2, 0.19 eV (57%) in RPBE. An apparent activation energy of sticking is only a rough measure of the saddle's energy from the gas. RPBE has no dispersion term, so can put a state that dispersion binds, as it does a large adsorbed molecule, far too high. The methods' agreement is therefore also counted without it."], "members": [{"member": "Si", "r²SCAN+rVV10": -2.36, "HSE06-D3(BJ)": -2.41, "rev-vdW-DF2": -2.13, "RPBE": -1.77}, {"member": "Si₀.₂₅Ge₀.₇₅", "note": "Its own record lists a doubt.", "r²SCAN+rVV10": -2.32, "HSE06-D3(BJ)": -2.38, "rev-vdW-DF2": -2.02, "RPBE": -1.64}, {"member": "Si₀.₅Ge₀.₅", "r²SCAN+rVV10": -2.32, "HSE06-D3(BJ)": -2.37, "rev-vdW-DF2": -2.03, "RPBE": -1.66}, {"member": "Si₀.₇₅Ge₀.₂₅", "r²SCAN+rVV10": -2.34, "HSE06-D3(BJ)": -2.4, "rev-vdW-DF2": -2.1, "RPBE": -1.72}], "agreement": {"margin": 0.03, "all methods but RPBE": {"on_each_member's_sign": {"agree": 4, "disagree": 0}, "on_each_pair's_order": {"agree": 1, "disagree": 0, "too_close_to_tell": 5}}, "all methods": {"on_each_member's_sign": {"agree": 4, "disagree": 0}, "on_each_pair's_order": {"agree": 1, "disagree": 0, "too_close_to_tell": 5}}, "HSE06-D3(BJ) against r²SCAN+rVV10": {"on_each_member's_sign": {"agree": 4, "disagree": 0}, "on_each_pair's_order": {"agree": 1, "disagree": 0, "too_close_to_tell": 5}, "mean_difference": -0.055, "mean_absolute_difference_as_percent_of_the_mean_size": 2.4, "mean_absolute_difference_in_changes_between_members_as_percent_of_their_mean_size": null}, "rev-vdW-DF2 against r²SCAN+rVV10": {"on_each_member's_sign": {"agree": 4, "disagree": 0}, "on_each_pair's_order": {"agree": 2, "disagree": 0, "too_close_to_tell": 4}, "mean_difference": 0.265, "mean_absolute_difference_as_percent_of_the_mean_size": 11.3, "mean_absolute_difference_in_changes_between_members_as_percent_of_their_mean_size": null}, "RPBE against r²SCAN+rVV10": {"on_each_member's_sign": {"agree": 4, "disagree": 0}, "on_each_pair's_order": {"agree": 2, "disagree": 0, "too_close_to_tell": 4}, "mean_difference": 0.637, "mean_absolute_difference_as_percent_of_the_mean_size": 27.3, "mean_absolute_difference_in_changes_between_members_as_percent_of_their_mean_size": null}}}]}